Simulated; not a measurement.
{"formula": "Mn3Ni", "space_group": "Pmmn", "property": "relaxed structure and formation energy", "method": {"name": "r²SCAN", "program": "dft", "known_error": "On magnetic metals in our tests, it missed measured formation enthalpies by 0.08 eV per atom and volumes by 2% on average. Its competing phases and elements may have used any of our builds. Put on one zero, their energies agreed within 0.13 meV per atom in nine of ten, but about one magnetic run in fifty ended in another state."}, "notes": ["A learned potential took the relaxation's first steps, and DFT finished it. No distortion of lower symmetry was looked for, except any that an order of spins or orbitals brings, so the crystal may be unstable against one.", "The hull is built from a list of measured and predicted phases of these elements, in the same method. Most of those were relaxed by a learned potential and then loosely by DFT, which in a few left the potential's cell as it was.", "In our tests the cohesive energies of 22 transition metals missed by 0.4 eV per atom on average, and a compound carries its elements' errors in proportion.", "The states at the Fermi level are averaged over about 0.1 eV.", "A label such as Mn1 counts that element's sites, in the structure's order.", "The formation energy is relative to antiferromagnetic δ-Mn (lower in r²SCAN than its usual form) and ferromagnetic fcc Ni.", "r²SCAN can give a metal moments that are too large, or that the real one lacks, and can choose the wrong order.", "r²SCAN's large moments on Mn made several metals' volumes over 5% too large in our tests."], "caution": "Some of these results are doubtful; see the notes after them.", "values": {"formation_energy_eV_per_atom": -0.146, "energy_above_hull_meV_per_atom": 1, "cohesive_energy_eV_per_atom": 3.73, "band_gap_eV": 0.0, "states_at_fermi_level_per_eV_per_atom": 0.29, "unenhanced_sommerfeld_coefficient_mJ_per_K2_per_mol_of_atoms": 0.67, "density_g_per_cm3": 7.1, "volume_Å3_per_atom": 13.07, "magnetic_order": "antiferromagnetic", "kind_of_order_is_decided_in_this_method": true, "net_moment_μB_per_formula_unit": 0.0, "dimensions_of_bonding": 3, "is_polar": false, "nearest_neighbours_Å": {"Mn–Ni": 2.54, "Mn–Mn": 2.59}, "neighbours": {"Mn1": "8 Mn (4 at 2.59, 2 at 2.66 and 2 at 2.73 Å) and 4 Ni (2 at 2.63 and 2 at 2.71 Å) [cuboctahedron]", "Mn2": "4 Ni (2 at 2.54, 1 at 2.67 and 1 at 2.81 Å) and 8 Mn at 2.59 to 2.75 Å [cuboctahedron]", "Ni": "12 Mn at 2.54 to 2.81 Å [cuboctahedron]"}, "shortest_distances_of_other_pairs_Å": {"Ni–Ni": 3.55}, "lowest_mixture_of_other_formulas": [{"formula": "Mn3Ni2", "space_group": "P4/mmm", "share_of_atoms": 0.625, "formation_energy_eV_per_atom": -0.235, "structure_is_by_analogy": true}, {"formula": "Mn", "share_of_atoms": 0.375}], "energy_above_that_mixture_meV_per_atom": 1}, "structure": {"origin_choice": 2, "cell": {"a": 3.551, "b": 7.387, "c": 3.987}, "sites": [["Mn", "2a", 0.25, 0.25, 0.2248], ["Mn", "4e", 0.25, 0.4956, 0.7369], ["Ni", "2b", 0.25, 0.75, 0.2614]], "relaxed_in": "r²SCAN", "before_relaxation": {"source": "a calculated one from the Alexandria database", "space_group": "Pmmn", "origin_choice": 2, "cell": {"a": 3.968, "b": 4.991, "c": 4.303}, "sites": [["Mn", "2a", 0.25, 0.25, 0.1765], ["Mn", "4e", 0.25, 0.5038, 0.6665], ["Ni", "2b", 0.25, 0.75, 0.1669]]}}, "notes_on_the_results": {"notes": ["The crystal's relaxation moved far from the starting structure.", "Another structure of this formula, one built by analogy with a form of Mn₃Fe, in space group P4/mmm, lies 6 meV per atom above the crystal.", "Its electrons could fill whole bands, but these overlap the next by at least 1.47 eV."]}, "run_times": {"relaxation_and_ground_state": ["The learned potential PET-OMat, first guess at the structure, which DFT may not use (8 atoms): 8 s on 4 vCPUs (AMD EPYC).", "r²SCAN single point, 20 runs (spin-polarised): from 12 s (8 atoms, 120 k-points) to 28 s (8 atoms, 392 k-points, light settings) on 4 vCPUs (AMD EPYC), summing to 7.3 min.", "r²SCAN single point, 22 runs (spin-polarised): from 9 s (8 atoms, 392 k-points, light settings) to 35 s (16 atoms, 240 k-points, light settings) on 16 vCPUs, summing to 6.4 min.", "r²SCAN relaxation, 16 runs (spin-polarised): from 12 s (8 atoms, 350 k-points, 3 steps) to 1.8 min (16 atoms, 192 k-points, 15 steps) on 16 vCPUs (AMD EPYC), summing to 12 min.", "r²SCAN single point, with its SCF unconverged, 2 runs (8 atoms, spin-polarised, light settings): 3.9 min (504 k-points) and 4.0 min (480 k-points) on 4 vCPUs (AMD EPYC).", "r²SCAN single point, 2 runs (8 atoms, spin-polarised, light settings): 2.1 min (504 k-points) and 2.3 min (480 k-points) on 16 vCPUs (AMD EPYC).", "r²SCAN single point with band energies (16 atoms, 384 k-points, bands at 204 k-points, spin-polarised): 69 s on 16 vCPUs (AMD EPYC).", "Together these used 7.4 vCPU-hours."]}}